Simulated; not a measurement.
{"formula": "NiTeS", "space_group": "P3m1", "property": "relaxed structure and formation energy", "method": {"name": "r²SCAN+rVV10", "program": "dft", "known_error": "On layered crystals in our tests, it missed measured formation enthalpies by 0.08 eV per atom and volumes by 1.9% on average. Its competing phases and elements may have used any of our builds. Put on one zero, their energies agreed within 0.13 meV per atom in nine of ten, but about one magnetic run in fifty ended in another state."}, "notes": ["A learned potential took the relaxation's first steps, and DFT finished it. No distortion of lower symmetry was looked for, except any that an order of spins or orbitals brings, so the crystal may be unstable against one.", "The values with spin–orbit coupling rest on a further run, with no atom moved. All the others leave it out.", "The hull is built from a list of measured and predicted phases of these elements, in the same method. Most of those were relaxed by a learned potential and then loosely by DFT, which in a few left the potential's cell as it was.", "In our tests the cohesive energies of 22 transition metals missed by 0.4 eV per atom on average, and a compound carries its elements' errors in proportion.", "The states at the Fermi level are averaged over about 0.1 eV.", "Our list of phases has no other structure of this formula, so none was compared."], "values": {"formation_energy_eV_per_atom": -0.276, "energy_above_hull_meV_per_atom": 80, "cohesive_energy_eV_per_atom": 3.77, "band_gap_eV": 0.0, "states_at_fermi_level_per_eV_per_atom": 0.39, "unenhanced_sommerfeld_coefficient_mJ_per_K2_per_mol_of_atoms": 0.92, "density_g_per_cm3": 6.52, "volume_Å3_per_atom": 18.55, "magnetic_order": "none", "formation_energy_with_spin_orbit_eV_per_atom": -0.275, "band_gap_with_spin_orbit_eV": 0.0, "states_at_fermi_level_with_spin_orbit_per_eV_per_atom": 0.4, "dimensions_of_bonding": 2, "is_polar": true, "nearest_neighbours_Å": {"Ni–S": 2.33, "Ni–Te": 2.52}, "neighbours": {"Ni": "3 S at 2.33 Å and 3 Te at 2.52 Å [NiS₃Te₃ octahedron, angles 83 to 101°]", "Te": "3 Ni at 2.52 Å", "S": "3 Ni at 2.33 Å"}, "shortest_distances_of_other_pairs_Å": {"Ni–Ni": 3.61}, "lowest_mixture_of_other_formulas": [{"formula": "Ni3S4", "space_group": "Fd-3m", "share_of_atoms": 0.583, "formation_energy_eV_per_atom": -0.506, "structure_is_from": "the Materials Project"}, {"formula": "NiTe2", "space_group": "P-3m1", "share_of_atoms": 0.25, "formation_energy_eV_per_atom": -0.245, "structure_is_from": "the Materials Project"}, {"formula": "Te", "share_of_atoms": 0.167}], "energy_above_that_mixture_meV_per_atom": 80}, "structure": {"cell": {"a": 3.608, "c": 4.936}, "sites": [["Ni", "1a", 0, 0, 0], ["Te", "1b", "1/3", "2/3", 0.2869], ["S", "1c", "2/3", "1/3", 0.7875]], "relaxed_in": "r²SCAN+rVV10", "before_relaxation": {"source": "a calculated one from the Alexandria database", "space_group": "P3m1", "cell": {"a": 3.649, "c": 4.915}, "sites": [["Ni", "1a", 0, 0, 0], ["Te", "1b", "1/3", "2/3", 0.2907], ["S", "1c", "2/3", "1/3", 0.7895]]}}, "notes_on_the_results": {"notes": ["Through its 3 Te and 3 S, Ni shares edges with 6 Ni.", "The strongest bonds, judged by their lengths, form layers, and the shortest contact between those is Te–S at 3.23 Å.", "The formation energy is relative to ferromagnetic fcc Ni, trigonal Te and orthorhombic S₈.", "No lower state came from starting with parallel or opposed spins. The first, coarse run had moments, which died in the relaxation."]}, "run_times": {"relaxation_and_ground_state": ["The learned potential PET-OMat, first guess at the structure, which DFT may not use (3 atoms): 8 s on 4 vCPUs (AMD EPYC).", "r²SCAN+rVV10 single point, 8 runs: from 6 s (3 atoms, 700 k-points, light settings) to 12 s (6 atoms, 400 k-points, spin-polarised, light settings) on 4 vCPUs (Intel Xeon), summing to 66 s.", "r²SCAN+rVV10 single point, 2 runs (6 atoms, spin-polarised, light settings): 9 s (350 k-points) and 10 s (432 k-points) on 16 vCPUs (Intel Xeon).", "r²SCAN+rVV10 relaxation, 3 runs (3 atoms): from 13 s (800 k-points, spin-polarised, 7 steps) to 17 s (3,888 k-points, 6 steps) on 16 vCPUs (Intel Xeon), summing to 44 s.", "r²SCAN+rVV10 single point with band energies (3 atoms, 972 k-points, bands at 394 k-points): 16 s on 4 vCPUs (Intel Xeon).", "r²SCAN+rVV10 single point with density of states (3 atoms, 2,916 k-points): 22 s on 4 vCPUs (Intel Xeon).", "r²SCAN+rVV10+SOC single point with density of states (3 atoms, 2,916 k-points): 25 s on 16 vCPUs (Intel Xeon).", "Together these used 31 vCPU-minutes."]}}